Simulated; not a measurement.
{"material": "amorphous SiO₂/largely crystalline HfO₂ with an oxide layer of 75% La and 25% Tl", "family": "dipole layers between amorphous silica and largely crystalline hafnia", "design": {"dopant": "Tl", "codopant": "La", "share": 75}, "added_cations_1e14_per_cm2": {"La": 5.44, "Tl": 1.81}, "method": "Learned potentials made this structure. NEP89 quenched the two films, and PET-MAD relaxed them, and then, with every mass set to 25 u, melted the middle of the stack at 5000 K, held it at 3200 K for 4.5 ps, cooled it to 1400 K in 9 ps and then to 100 K, and relaxed it. r²SCAN at 500 eV (PAW, Γ point, dipole correction) then relaxed it for up to 12 steps, towards 0.12 eV/Å. Atoms tagged 0 stayed where the potentials put them, and those tagged 2 moved as one body. The undoped stacks' and crystalline oxides' values were calculated beforehand in the DFT code, with the same PAW files. A threshold shift is the vacuum step of a blank, which is the same stack with a layer of HfO₂, less this stack's.", "check_against_measurements": "This method missed its check: for six elements, differences between mean shifts were 0.32 V off, where 0.25 was allowed and predicting no change gives 0.44. That supports a large change's direction, and not its size. The other quantities are unchecked. No measured shift was compared for Tl.", "limits": "There is no silicon channel, gate metal or fixed charge, and the layer was put at the interface by hand. The potentials have no explicit long-range electrostatics. PET-MAD's energies favour large dipoles more than r²SCAN's do, so it probably exaggerates differences between layers. The slab's free faces can set its gap. The melt's height is fixed by an assumed volume for each oxide, which the added thickness mostly repeats.", "note": "This is one small glass. Its step scatters from glass to glass by 0.6 to 1.2 V, depending on the layer, so only the mean of many is a prediction. A state's shares are as the DFT code divides it among the atoms, and another division would give other shares.", "zero_of_the_shifts": "The blank only adds HfO₂ to HfO₂, which should shift nothing, yet its vacuum step lies 0.26 ± 0.05 V from that of the stack with no layer, for an unknown cause. So the zero of these shifts is unsure by about that much, and those from the blank were mostly more negative than the measured ones.", "threshold_shift_of_all_cells_V": {"mean": -0.825, "standard_error": 0.069, "cells": 127, "mean_from_the_stack_with_no_layer": -0.556}, "r2SCAN": {"vacuum_step_hafnia_less_silica_eV": -1.06, "slab_gap_eV": 4.229, "highest_filled_state_shares": {"O": 0.95, "Si": 0.0, "Hf": 0.05, "Tl": 0.0, "La": 0.0}, "lowest_empty_state_shares": {"O": 0.39, "Si": 0.02, "Hf": 0.05, "Tl": 0.39, "La": 0.16}, "threshold_shift_V": -0.731, "largest_force_left_eV_per_angstrom": 0.073, "dopants": {"La": {"effective_coordination_number": 5.22, "oxygen_bond_angstrom": 2.413, "share_of_its_oxygens_on_Si": 0.5, "share_of_its_oxygens_on_Hf": 0.45}, "Tl": {"effective_coordination_number": 4.75, "oxygen_bond_angstrom": 2.717, "share_of_its_oxygens_on_Si": 0.55, "share_of_its_oxygens_on_Hf": 0.73}}, "Si_O_Si_bridges": 44, "oxygens_on_one_Si": 9, "O_O_bonds": 0}, "structure_from_the_learned_potentials": {"cell_angstrom": [10.5, 10.5, 30.0], "elements": "O O Si O Si O Si O O O O Si O Si O O Si O O O O O O Si O O O O Si O O O Si Si Si O O Si O O Si O Si O O Si Si O O Si O Si Si O Si Si O O O O O O O O O O O Si O O Si Si Hf O O Hf O Hf Hf O O O O O O Hf O Hf O O O O O Hf Hf O Hf Hf O O Hf Hf O O Hf Hf Hf O O Hf O Hf O O O O O O Hf Hf O O O Hf O Hf O O O O O O O O O O O O Hf O O O Hf Hf O O Tl La La O O La O Tl O O La La La O O O", "tags": "111000110001001010101111110011110111101001001100010100001011100110110101222222112212222211212222122111211211212111222212121211211121111121121121111111111111111111", "positions_angstrom": [[5.448, 2.104, 9.374], [1.602, 6.84, 14.907], [2.173, 7.138, 11.087], [10.055, 2.446, 9.277], [4.059, 4.326, 6.327], [10.076, 6.903, 8.118], [1.498, 5.867, 13.632], [7.52, 1.422, 12.565], [9.13, 8.247, 6.24], [6.52, 6.773, 8.081], [8.006, 0.011, 6.172], [3.491, 9.912, 12.048], [5.602, 4.932, 6.261], [1.937, 6.441, 6.019], [1.125, 7.672, 10.032], [5.473, 0.71, 6.909], [7.287, 3.046, 12.468], [7.048, 4.171, 8.313], [6.886, 6.94, 12.609], [9.766, 10.467, 8.025], [8.794, 0.392, 10.447], [5.816, 8.136, 10.48], [3.125, 8.361, 11.568], [3.907, 1.608, 9.666], [5.007, 4.649, 9.929], [1.22, 6.724, 12.313], [3.003, 5.303, 5.481], [2.064, 6.485, 7.644], [8.483, 0.238, 11.998], [2.673, 2.911, 16.257], [1.53, 4.166, 9.378], [8.628, 3.617, 13.25], [3.913, 1.186, 6.753], [7.176, 8.014, 11.483], [6.184, 3.566, 9.572], [3.298, 2.963, 10.298], [3.052, 5.883, 10.511], [9.46, 9.825, 6.535], [7.172, 3.461, 10.891], [7.665, 1.368, 8.366], [1.809, 9.397, 6.276], [8.108, 7.76, 10.143], [6.841, 5.403, 7.258], [6.835, 9.361, 8.285], [7.666, 9.359, 12.313], [0.672, 3.104, 10.232], [6.793, 7.977, 9.14], [0.389, 10.054, 5.751], [3.007, 0.001, 6.044], [0.837, 1.047, 12.466], [3.948, 2.685, 6.034], [3.233, 4.454, 9.464], [1.074, 7.456, 8.479], [0.328, 6.162, 5.714], [9.141, 1.09, 9.041], [9.542, 6.713, 6.592], [2.086, 0.043, 12.794], [3.537, 4.511, 7.807], [3.836, 0.371, 10.754], [2.848, 5.003, 13.511], [0.001, 3.972, 11.453], [3.166, 1.264, 8.199], [1.465, 8.93, 7.839], [0.55, 2.333, 13.461], [4.47, 9.71, 13.297], [2.218, 7.992, 5.514], [9.961, 0.182, 12.68], [2.864, 1.542, 17.033], [8.254, 5.712, 6.478], [1.129, 1.697, 11.016], [6.946, 0.243, 7.415], [10.23, 3.681, 13.01], [9.924, 8.786, 24.082], [2.921, 2.289, 22.513], [8.17, 4.693, 24.509], [8.173, 0.879, 22.994], [9.919, 2.291, 22.51], [4.672, 0.879, 22.997], [4.897, 9.843, 18.235], [4.679, 8.977, 16.4], [2.921, 7.536, 22.497], [1.172, 9.931, 24.514], [4.8, 8.927, 20.279], [8.176, 9.935, 24.515], [9.923, 5.009, 22.694], [6.423, 8.788, 24.086], [6.421, 10.263, 22.704], [1.174, 6.124, 22.977], [5.087, 4.826, 17.127], [8.51, 3.144, 19.679], [4.669, 9.934, 24.519], [7.992, 7.1, 15.478], [9.928, 7.537, 22.494], [2.923, 3.542, 24.095], [6.422, 3.545, 24.09], [8.17, 2.249, 24.466], [2.737, 2.22, 20.365], [9.921, 3.543, 24.092], [9.924, 10.263, 22.698], [8.165, 6.286, 20.867], [1.414, 5.121, 19.244], [8.069, 5.004, 19.149], [4.674, 2.247, 24.47], [4.679, 6.407, 20.833], [6.489, 7.761, 20.342], [1.173, 0.878, 22.992], [9.94, 1.891, 20.347], [9.945, 6.012, 19.068], [1.172, 7.488, 24.452], [9.874, 7.656, 20.33], [1.173, 4.687, 24.51], [2.994, 7.889, 20.29], [1.164, 8.502, 16.794], [8.218, 8.85, 20.383], [6.422, 5.01, 22.689], [8.175, 7.494, 24.448], [6.418, 2.29, 22.51], [2.924, 5.007, 22.696], [1.059, 9.812, 18.255], [8.173, 6.128, 22.975], [6.519, 6.317, 18.897], [4.674, 4.691, 24.51], [8.177, 0.997, 20.94], [2.922, 8.785, 24.085], [1.076, 8.789, 20.104], [6.54, 2.066, 20.336], [1.168, 2.244, 24.467], [3.004, 9.314, 18.676], [1.894, 0.384, 16.394], [2.24, 1.433, 18.56], [6.424, 7.54, 22.496], [1.282, 6.383, 20.852], [1.211, 0.986, 20.928], [9.92, 0.672, 18.686], [9.694, 8.564, 18.329], [6.547, 8.718, 18.432], [4.676, 7.494, 24.448], [4.605, 1.422, 20.727], [4.782, 5.243, 19.071], [2.922, 10.262, 22.701], [6.547, 0.816, 18.754], [6.141, 3.894, 19.708], [4.673, 6.126, 22.975], [8.161, 9.936, 18.38], [3.036, 6.483, 18.785], [8.4, 4.843, 17.203], [6.672, 1.833, 16.348], [6.858, 5.126, 15.472], [4.908, 5.624, 12.4], [5.102, 6.433, 14.643], [1.129, 5.058, 17.269], [2.723, 9.058, 15.192], [6.097, 3.74, 13.295], [10.418, 2.822, 16.552], [0.811, 3.396, 20.067], [0.206, 4.898, 13.967], [10.046, 6.819, 16.626], [3.168, 5.124, 15.992], [6.47, 8.625, 14.859], [3.224, 3.974, 19.517], [7.742, 10.152, 16.451], [4.409, 1.076, 17.173]]}, "structure_after_r2SCAN": {"cell_angstrom": [10.5, 10.5, 30.0], "elements": "O O Si O Si O Si O O O O Si O Si O O Si O O O O O O Si O O O O Si O O O Si Si Si O O Si O O Si O Si O O Si Si O O Si O Si Si O Si Si O O O O O O O O O O O Si O O Si Si Hf O O Hf O Hf Hf O O O O O O Hf O Hf O O O O O Hf Hf O Hf Hf O O Hf Hf O O Hf Hf Hf O O Hf O Hf O O O O O O Hf Hf O O O Hf O Hf O O O O O O O O O O O O Hf O O O Hf Hf O O Tl La La O O La O Tl O O La La La O O O", "tags": "111000110001001010101111110011110111101001001100010100001011100110110101222222112212222211212222122111211211212111222212121211211121111121121121111111111111111111", "positions_angstrom": [[5.467, 2.081, 9.348], [1.932, 6.63, 14.847], [2.235, 7.096, 11.045], [10.055, 2.446, 9.277], [4.059, 4.326, 6.327], [10.076, 6.903, 8.118], [1.702, 5.705, 13.56], [7.61, 1.372, 12.569], [9.13, 8.247, 6.24], [6.52, 6.773, 8.081], [8.006, 0.011, 6.172], [3.571, 9.859, 11.996], [5.602, 4.932, 6.261], [1.937, 6.441, 6.019], [1.141, 7.639, 10.037], [5.473, 0.71, 6.909], [7.385, 2.99, 12.439], [7.048, 4.171, 8.313], [7.125, 6.844, 12.548], [9.766, 10.467, 8.025], [8.808, 0.364, 10.427], [5.884, 8.066, 10.527], [3.193, 8.315, 11.504], [3.93, 1.586, 9.658], [5.053, 4.603, 9.936], [1.35, 6.622, 12.298], [3.003, 5.303, 5.481], [2.064, 6.485, 7.644], [8.565, 0.195, 11.982], [3.097, 2.625, 16.078], [1.57, 4.117, 9.348], [8.735, 3.568, 13.219], [3.913, 1.186, 6.753], [7.31, 7.962, 11.453], [6.222, 3.523, 9.567], [3.333, 2.936, 10.309], [3.107, 5.863, 10.433], [9.46, 9.825, 6.535], [7.246, 3.389, 10.859], [7.665, 1.368, 8.366], [1.809, 9.397, 6.276], [8.168, 7.788, 10.062], [6.841, 5.403, 7.258], [6.835, 9.361, 8.285], [7.771, 9.306, 12.297], [0.724, 3.052, 10.204], [6.793, 7.977, 9.14], [0.389, 10.054, 5.751], [3.007, 0.001, 6.044], [0.931, 0.97, 12.41], [3.948, 2.685, 6.034], [3.264, 4.424, 9.463], [1.074, 7.456, 8.479], [0.328, 6.162, 5.714], [9.141, 1.09, 9.041], [9.542, 6.713, 6.592], [2.177, -0.02, 12.719], [3.537, 4.511, 7.807], [3.907, 0.321, 10.701], [3.023, 4.822, 13.344], [0.099, 3.921, 11.443], [3.166, 1.264, 8.199], [1.465, 8.93, 7.839], [0.653, 2.25, 13.417], [4.588, 9.63, 13.203], [2.218, 7.992, 5.514], [10.048, 0.114, 12.63], [3.322, 1.29, 16.904], [8.254, 5.712, 6.478], [1.169, 1.623, 10.951], [6.946, 0.243, 7.415], [10.343, 3.606, 12.989], [10.424, 8.529, 23.945], [3.42, 2.031, 22.376], [8.669, 4.436, 24.372], [8.672, 0.621, 22.857], [10.418, 2.034, 22.373], [5.171, 0.621, 22.86], [5.384, 9.66, 18.192], [5.181, 8.815, 16.355], [3.42, 7.279, 22.36], [1.672, 9.673, 24.377], [5.295, 8.668, 20.194], [8.675, 9.678, 24.378], [10.422, 4.752, 22.557], [6.922, 8.53, 23.949], [6.92, 10.006, 22.568], [1.673, 5.867, 22.84], [5.493, 4.579, 16.976], [8.991, 2.896, 19.543], [5.168, 9.677, 24.382], [8.382, 6.904, 15.397], [10.427, 7.28, 22.357], [3.422, 3.285, 23.958], [6.921, 3.288, 23.953], [8.67, 1.992, 24.329], [3.23, 1.972, 20.229], [10.42, 3.286, 23.955], [10.423, 10.006, 22.561], [8.643, 6.019, 20.726], [1.901, 4.867, 19.122], [8.531, 4.752, 19.002], [5.173, 1.99, 24.333], [5.178, 6.145, 20.699], [6.975, 7.502, 20.21], [1.672, 0.62, 22.855], [10.44, 1.66, 20.221], [10.42, 5.751, 18.936], [1.672, 7.231, 24.316], [10.35, 7.398, 20.197], [1.672, 4.43, 24.373], [3.478, 7.638, 20.17], [1.693, 8.196, 16.797], [8.704, 8.594, 20.284], [6.922, 4.753, 22.552], [8.674, 7.237, 24.311], [6.917, 2.032, 22.373], [3.424, 4.75, 22.559], [1.554, 9.573, 18.175], [8.672, 5.87, 22.838], [6.996, 6.082, 18.73], [5.173, 4.434, 24.374], [8.676, 0.752, 20.801], [3.421, 8.528, 23.948], [1.549, 8.526, 20.003], [7.048, 1.847, 20.211], [1.667, 1.987, 24.33], [3.495, 9.121, 18.638], [2.385, 0.089, 16.296], [2.684, 1.221, 18.429], [6.924, 7.283, 22.359], [1.772, 6.123, 20.722], [1.706, 0.732, 20.789], [10.407, 0.436, 18.568], [10.146, 8.318, 18.217], [7.029, 8.515, 18.34], [5.175, 7.236, 24.311], [5.103, 1.17, 20.568], [5.255, 5.002, 18.926], [3.422, 10.004, 22.564], [7.048, 0.61, 18.632], [6.631, 3.666, 19.563], [5.172, 5.869, 22.838], [8.654, 9.713, 18.289], [3.517, 6.241, 18.655], [8.826, 4.601, 17.048], [7.129, 1.648, 16.276], [7.209, 4.962, 15.366], [5.072, 5.613, 12.334], [5.313, 6.298, 14.579], [1.582, 4.782, 17.154], [3.216, 8.747, 15.14], [6.207, 3.688, 13.267], [10.861, 2.568, 16.441], [1.309, 3.164, 19.985], [0.378, 4.796, 13.951], [10.487, 6.567, 16.529], [3.552, 4.848, 15.826], [6.958, 8.491, 14.858], [3.713, 3.728, 19.386], [8.23, 9.949, 16.35], [4.878, 0.884, 17.111]]}, "run_times": ["melt and quench of 2 cells with the learned potential PET-MAD, 64 runs (162 atoms): 4,202 to 8,250 s each on 4 vCPUs (AMD EPYC).", "r²SCAN relaxation, 127 runs (162 atoms): 141 to 1,299 s each on 16 vCPUs (AMD EPYC, Intel Xeon).", "HSE06 single point, 4 runs (162 atoms): 503 to 770 s each on 16 vCPUs (AMD EPYC, Intel Xeon)."]}